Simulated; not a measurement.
{"formula": "Sr2SnBiAs", "space_group": "P2_1/m", "property": "refractive index and optical absorption", "method": {"name": "r²SCAN+rVV10 by independent particles, moved to HSE06's gap, without excitons, local fields, phonons or spin–orbit coupling", "program": "dft", "known_error": "In our tests on 54 crystals with direct gaps over 1.2 eV, it missed the refractive index measured below the gap by 3% on average, while Abbe numbers were about a quarter too high, and absorption near the edge was often only half the measured."}, "notes": ["If p, d or f levels of Bi form a band edge, spin–orbit coupling mixes them, which can brighten a weak or forbidden transition, though not one that parity forbids, and can shrink the spread between polarisations.", "Coordinates of k are in the reciprocal axes of the conventional cell.", "The remaining notes are on the crystal's structure and ground state.", "The ground state's two gaps alone don't show whether spin–orbit coupling has inverted the bands.", "Without spin–orbit coupling, the gap in r²SCAN+rVV10 of a compound of Pb, Bi or Po can be far wider than the real one, as it is in PbTe and Bi₂Te₃.", "With spin–orbit coupling a gap in r²SCAN+rVV10 is usually too narrow, unless the bands are inverted, so it needn't be nearer the real one than the gap without."], "caution": "Some of these results are doubtful; see the notes after them.", "values": {"refractive_index_at_long_wavelengths": 3.45, "electronic_permittivity": 11.9, "refractive_index_at_589_nm": 4.35, "refractive_index_at_589_nm_by_polarisation": {"at 33° from a": 3.58, "along b": 4.77, "at 17° from c": 4.68}, "birefringence_at_long_wavelengths": 0.721, "birefringence_at_589_nm": 1.183, "abbe_number": null, "onset_of_direct_absorption_at_1_per_μm_eV": 0.93, "onset_above_band_gap_eV": 0.51, "onset_of_direct_absorption_at_10_per_μm_eV": 1.74, "direct_absorption_at_589_nm_per_μm": 29, "efficiency_of_an_ideal_solar_cell_0.5_μm_thick_by_direct_absorption_percent": 7.6}, "structure": {"cell": {"a": 7.134, "b": 4.549, "c": 11.144, "beta": 105.68}, "sites": [["Sr", "2e", 0.1338, 0.25, 0.3718], ["Sr", "2e", 0.7739, 0.25, 0.0164], ["Sn", "2e", 0.3473, 0.25, 0.7788], ["Bi", "2e", 0.6383, 0.25, 0.3909], ["As", "2e", 0.9908, 0.25, 0.8195]], "relaxed_in": "r²SCAN+rVV10", "starting_structure": "a calculated one from the Alexandria database"}, "ground_state": {"method": "r²SCAN+rVV10", "program": "dft", "energy_above_hull_meV_per_atom": 54, "magnetic_order": "none"}, "notes_on_the_results": {"notes": ["Every transition is moved up by 0.15 eV, which makes the least direct gap 0.81 eV, as in HSE06. The band gap in HSE06 is 0.42 eV, and without phonons nothing is absorbed between the two.", "The transition across r²SCAN+rVV10's least direct gap, at a point near k = (0.34, 0, −0.03), is weak: its Kane energy 2|p|²/m is 0.47 eV, as a mean over polarisations. The first transition at that point whose mean Kane energy is 1 eV or more lies 0.41 eV higher.", "Some polarisation reaches 1 per μm at 0.82 eV, and at 1.43 eV all of them do, a spread of 0.61 eV. The first polarisation lies perpendicular to the ab plane and the last nearly perpendicular to the bc plane, 71° apart.", "Up to 8 eV, the mean ε₂, smoothed by 0.1 eV, has a peak of 16 at 2.9 eV.", "Light of 589 nm lies above the direct gap, so the index there is the real part of a complex one, which we haven't tested and which can change fast with the wavelength. The mean index doesn't rise from 656 nm to 486, where it is 4.37 and 3.53, so it has no Abbe number.", "Sunlight (AM1.5G) offers 66.8 mA/cm² above the band gap of 0.42 eV, of which a film 500 nm thick on a mirror, with no reflection at its front, absorbs 50.3 by direct transitions. With only the radiative loss of a perfect absorber with that gap, a film's efficiency would be 7.6%.", "Spin–orbit coupling, which is left out, narrows the least direct gap by 0.18 eV, and may move the onsets by as much. A solar cell's efficiency could be far from this one.", "Spin–orbit coupling may invert these bands, which would make this spectrum's edge false.", "The onsets share the error of HSE06's gap. In our tests on 27 semiconductors to which it gave under 1 eV, HSE06 missed the measured gap by 0.2 eV on average."]}, "run_times": {"this_property": ["HSE06 single point with band energies, 3 runs (10 atoms, 50 k-points): from 36 s (bands at 9 k-points) to 45 s (bands at 4 k-points) on 16 vCPUs, summing to 2.0 min.", "r²SCAN+rVV10 single point with independent-particle optics (10 atoms, 100 k-points, 50-point k-mesh for the optics, 144 bands, k·p interpolation between the k-points): 91 s on 4 vCPUs (Intel Xeon).", "r²SCAN+rVV10 single point with independent-particle optics (10 atoms, 100 k-points, 1 k-point for the optics, 38 empty bands): 46 s on 4 vCPUs (Intel Xeon).", "Together these used 41 vCPU-minutes."]}}